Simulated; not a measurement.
{"formula": "TiV2Se4", "space_group": "Fdd2", "property": "orbital make-up of the electronic states", "method": {"name": "r²SCAN, with Löwdin's projections of the states", "program": "our DFT code", "known_error": "In our tests on 61 crystals, our DFT code and VASP agreed within 0.05 eV on a centre and 1 point on a share nine times in ten, but another choice of orbitals often changes a share by 10 to 60% of itself, and typically moves a centre by 0.1 eV, or by 0.3 for an early metal's d and 0.7 for a metal's p."}, "notes": ["Our DFT code projects the states on free atoms' orbitals, made orthogonal by Löwdin's method, and our own script averages over energy, so counts and shares are approximate.", "A shell's centre is the mean energy of the middle 80% of its filled states, over all its element's atoms, and its marks are the means around their 10% and 90% points. Its count includes its share of the bonds, so a formally empty shell has one too.", "Energies are from the valence-band top, and states are counted down to −17 eV. A shell may have gaps between its marks, so its centre is a mean and needn't be a level. Weight in a distant band can pull a mark far out, and the centre too.", "The shares of the highest filled and the lowest empty state are means over any states that are degenerate with them. Those within 0.3 eV can differ, since a flatter band nearby can outweigh that state.", "The rest of the states lies in shells that aren't named, such as most elements' outer s, or in no orbital, as between the atoms. Most metals' empty p shells aren't projected on, so their neighbours' counts and shares take in part of that weight.", "These states are calculated without spin–orbit coupling, which would split Se 4p.", "The remaining notes are on the crystal's structure and ground state.", "r²SCAN can choose the wrong magnetic order, or give one to a crystal that really has none."], "caution": "The crystal's structure or ground state is in some doubt; see the notes after the results.", "values": {"filled_shells": {"Ti 3d": {"electrons_per_atom": 2.7, "centre_eV": -2.84, "lower_mark_eV": null, "upper_mark_eV": -0.5}, "V 3d": {"electrons_per_atom": 3.8, "centre_eV": -1.45, "lower_mark_eV": -4.3, "upper_mark_eV": -0.2}, "Se 4p": {"electrons_per_atom": 4.7, "centre_eV": -3.5, "lower_mark_eV": -5.3, "upper_mark_eV": -1.6}}, "shares_within_0.3_eV_of_the_valence_band_top_percent": {"V 3d": 69, "Se 4p": 19, "Ti 3d": 10, "the rest": 2}, "shares_within_0.3_eV_of_the_conduction_band_bottom_percent": {"Ti 3d": 73, "V 3d": 16, "Se 4p": 8, "the rest": 4}, "shares_of_the_highest_filled_state_percent": {"V 3d": 70, "Se 4p": 20, "Ti 3d": 8, "the rest": 2}, "shares_of_the_lowest_empty_state_percent": {"Ti 3d": 65, "V 3d": 22, "Se 4p": 10, "the rest": 4}}, "structure": {"cell": {"a": 11.91, "b": 12.646, "c": 7.482}, "sites": [["Ti", "8a", 0, 0, 0], ["V", "16b", 0.0033, 0.2429, 0.7854], ["Se", "16b", 0.1218, 0.3297, 0.0312], ["Se", "16b", 0.1235, 0.0843, 0.2813]], "relaxed_in": "r²SCAN", "starting_structure": "a calculated one from the Alexandria database"}, "ground_state": {"method": "r²SCAN", "program": "our DFT code", "energy_above_hull_meV_per_atom": 21, "magnetic_order": "antiferromagnetic"}, "notes_on_the_results": {"notes": ["Part of Ti 3d lies far down, among the s bands, which pull its lower mark down to −6.9 eV, so that isn't given as a value.", "The remaining notes are on the crystal's structure and ground state.", "The crystal's relaxation began in space group Cc with 14 atoms in the primitive cell, and ended within 0.03 Å of the higher symmetry of space group Fdd2.", "Without a U, the gap in r²SCAN of a compound with moments on an open d shell can be several times too narrow."]}, "run_times": {"this_property": ["Our DFT code, r²SCAN single point with density of states (14 atoms, 5×5×5 k-mesh, 10×10×10 k-mesh for the density of states, spin-polarised): 4.3 min on 16 vCPUs (Intel Xeon)."]}}